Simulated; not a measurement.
{"property": "capture of carriers at a defect's level", "host": "α-quartz SiO₂", "formula": "SiO2", "space_group": "P3_221", "defect": "C on a site of O next to S on a site of O", "symbol": "C_O–S_O", "level": "(0/-1)", "method": "Every value is calculated by DFT, and not measured, in our plane-wave PAW DFT code. Each is under its method's name: the screened hybrid HSE06; DD-r²SCAN, which is r²SCAN with a share of 1/ε∞ = 0.417 of unscreened exact exchange; the middle-range hybrid HISS; or plain r²SCAN, whose gap is too narrow. The cell has 144 sites, on r²SCAN's lattice, with one mean-value k-point and smooth cutoffs centred on 510 eV (HSE06 and HISS) and 540 eV (DD-r²SCAN and r²SCAN). Each charge's start came from a search of many sites, shapes and spins in r²SCAN and HSE06, on an earlier build. HSE06 relaxed those starts. To find two states that a downhill path joins, one charge's structure is then given the other charge and relaxed. Each method relaxed both states at those spins, and followed each along the line through the minima, with closed shells kept unpolarised. Lower electronic states were searched for at both minima's structures, and not at the other points. The points take a looser SCF tolerance than the default, which moved a test's energy by under 0.2 meV. Where the carrier leaves its orbital on the defect, the difference of the two curves is extended as a straight line. Levels have Kumagai and Oba's correction (Phys. Rev. B 89, 195205), and count from that method's own band edges. The ions beyond the cell are added, as a second vibration that a point charge displaces, to the relaxation energies, Huang–Rhys factors, light, barriers and cross-sections. Cross-sections follow Alkauskas, Yan and Van de Walle (Phys. Rev. B 90, 075202), on each method's anharmonic curves. All take HSE06's electron–phonon coupling with the bands within 26 meV of the edge, uncorrected for the cell's charge, and a point charge's Sommerfeld factor at HSE06's harmonic mean mass. That analysis is by our own code. There is no spin–orbit coupling, dispersion term, vibrational entropy or narrowing of the gap by vibrations.", "lab_check": {"result": "This kind missed most of the marks that were set before it was compared with measurements. Only its levels passed. The figures are HSE06's, mostly for Si, Ge and GaN, and no gate oxide or silicon nitride was checked.", "levels": "Passed in HSE06 and DD-r²SCAN, and missed in the other two. 55 of 57 were found, and missed by 0.13 eV on average (10% of the gap), and by up to 0.67. DD-r²SCAN's missed by 0.13, HISS's by 0.18 and r²SCAN's by 0.28. Differences within a host missed by 0.14 eV, which is 90% of their mean size, though those over 0.2 eV had the right sign in 93% of pairs. The only three in oxides (Ga₂O₃ and ZnO) were all about 0.4 eV too shallow (34 to 71% of their depth). HSE06's gaps of GaN and AlN are 8% too narrow, and the other hybrids' 5 to 16% too wide. Oxides' gaps may be further off.", "relaxation_energies": "Missed. 20 were too large by 0.17 eV on average (53% of the measured mean), as an offset and not a factor, and the other hybrids' were larger still. In GaN about 0.07 eV of that comes from how the measured ones are defined. Changes within a host were good to 28%, and those over 0.1 eV had the right sign in 96% of pairs. Ten phonon energies were 37% too low, largely as they leave out the ions beyond the cell.", "light": "Missed. All 16 energies were too low, by 0.45 eV on average (17%; DD-r²SCAN's missed by 12% and HISS's by 11%) and by up to 1.3 in ZnO, though changes over 0.2 eV within a host all had the right sign. Ten widths in GaN were within 11% on average, but their order was unreliable.", "cross_sections": "Missed badly. 30 of 44 got a value. The 16 that release under three times their relaxation energy were off by a median factor of 10, and by up to 10⁵. The other 14 were off by a median factor of about 6,000, and by up to 10¹⁰ or more, nearly all too low, as were all 7 at attractive centres.", "barriers": "Missed. The cross-sections' own had a value for only 11, which missed by 0.02 eV on average, or as much as their size. Of the 16 classical barriers on the curves, 8 were under 0.1 eV, and the rest were 0.12 to 2.3 eV. So a high barrier or a small cross-section here doesn't show that the real capture is slow."}, "known_error": "A random sample, of 69 levels of 25 defects, was repeated in HSE06 in a cell about twice as large, at one k-point. In gaps over 2 eV the levels moved by 0.3% of the gap on average, the relaxation energies by 1.5% of their mean and the barriers by 5% of theirs. In narrower gaps those were 1.3%, 7% and 27%, the last mostly in a few cases. Cross-sections typically moved under twofold, but at worst by over 10⁵ (in Ge). By the later, fuller set of those repeats, about one in nine distances between the minima, and one in seven Huang–Rhys factors, moved by 10% or more. Searching 26 crossings in all coordinates changed their barriers by about 20% of their mean, and lowered 5 by over 0.1 eV. In a small cell, VASP's HSE06 repeated 172 sums of the two relaxation energies to 0.3% of their mean in the wider gaps, and to 0.5% in the narrower. In one more it ended in another electronic state, and was 55% higher. A barrier that rests on an extended curve is rough. Searching 61 defects again, with three times the random moves, found a lower state at 7 of their 183 stable charges (4%).", "definitions": "Q is the mass-weighted distance along the straight line from the higher charge's minimum (x = 0) to the lower's (x = 1). A charge's relaxation energy is its energy at the other's structure above its own minimum. Its phonon energy is from the cell's curvature along Q about that minimum, and its Huang–Rhys factor counts the phonons in its relaxation. A barrier on the curves is the least classical energy at which the two states meet, with the carrier at its band's edge. Tunnelling or a crossing off the line can make a real activation energy far lower, and a repulsive centre's field adds to it. Marcus's is (released − λ)²/4λ, for the mean relaxation energy λ, where the two are within twofold. A capture is inverted if it releases more than the final charge's relaxation energy. Light's energies are vertical ones, between the level and that band's edge. They're given where they lie in the gap and both charges keep the carrier on the defect, and don't show that it glows. A width is at half height, for a Gaussian. It takes one vibration along the line for all those in the cell, and so is narrower than they would give wherever soft and stiff ones both take part. A cross-section is for direct capture by many phonons alone, into one final structure, and is the coefficient over √(3kT/m), with the density-of-states mass. It leaves out capture through excited or hydrogen-like states, other vibrations, Auger capture and light, so a real one can be far larger. The carrier is taken to be in its band, though many oxides trap holes by themselves. A host's atom between the sites, with an empty site beside it, has sometimes just swung aside by about 1 Å, with its bonds whole. A small v is a vacancy.", "notes_with_values_in_HSE06_unless_they_name_another_method": ["Some of these results are doubtful; see the notes after them."], "band_gap_eV": {"HSE06": 7.82, "DD-r²SCAN": 10.58, "HISS": 8.97, "r²SCAN": 6.61}, "level_above_valence_band_eV": {"HSE06": 5.67, "DD-r²SCAN": 7.14, "HISS": 6.31, "r²SCAN": 4.59}, "distance_between_the_minima_u½Å": {"HSE06": 8.53, "DD-r²SCAN": 9.17, "HISS": 9.06, "r²SCAN": 8.42}, "longest_move_of_an_atom_Å": {"HSE06": 1.11, "DD-r²SCAN": 1.13, "HISS": 1.13, "r²SCAN": 1.11}, "part_of_each_relaxation_energy_from_ions_beyond_the_cell_eV": 0.33, "states": [{"charge": 0, "net_spin_μB": 0, "structure_in_HSE06": "One C lies between the sites, with 1 S at 1.77 Å and 2 Si at 1.79 Å. One S lies 0.84 Å from a 2-fold site of O, with 1 C at 1.77 Å and 2 Si at 2.15 to 2.23 Å. A 2-fold site of O is empty, 1.05 Å from the C and 2.76 Å from the S. Those two atoms are 1.77 Å apart.", "relaxation_energy_eV": {"HSE06": 2.48, "DD-r²SCAN": 2.43, "HISS": 2.47, "r²SCAN": 2.32}, "phonon_energy_meV": {"HSE06": 35, "DD-r²SCAN": 35, "HISS": 35, "r²SCAN": 35}, "Huang_Rhys_factor": {"HSE06": 64.0, "DD-r²SCAN": 63.0, "HISS": 64.0, "r²SCAN": 59.0}}, {"charge": -1, "net_spin_μB": 1, "structure_in_HSE06": "One C lies 0.32 Å from a 2-fold site of O, with 2 Si at 1.74 to 1.75 Å. One S lies 0.58 Å from a 2-fold site of O, with 2 Si at 2.07 to 2.10 Å. Those two atoms are 2.96 Å apart.", "relaxation_energy_eV": {"HSE06": 2.62, "DD-r²SCAN": 3.02, "HISS": 2.93, "r²SCAN": 2.63}, "phonon_energy_meV": {"HSE06": 19, "DD-r²SCAN": 19, "HISS": 19, "r²SCAN": 19}, "Huang_Rhys_factor": {"HSE06": 120.0, "DD-r²SCAN": 150.0, "HISS": 140.0, "r²SCAN": 120.0}}], "electron_capture": {"reaction": "C_O–S_O(0) + e⁻ → C_O–S_O(-1)", "centre": "neutral", "energy_released_eV": {"HSE06": 2.16, "DD-r²SCAN": 3.44, "HISS": 2.66, "r²SCAN": 2.01}, "barrier_on_the_curves_eV": {"HSE06": 0.05, "DD-r²SCAN": 0.04, "HISS": 0.01, "r²SCAN": 0.08}, "Marcus's_barrier_eV": {"HSE06": 0.02, "DD-r²SCAN": 0.05, "HISS": 0.0, "r²SCAN": 0.02}, "emitted_light_eV": {"DD-r²SCAN": 0.42}, "absorbed_light_that_frees_the_carrier_eV": {"HSE06": 4.63, "DD-r²SCAN": 5.87, "HISS": 5.14, "r²SCAN": 4.34}, "doubts_on_the_cross_section": "With the coupling at C_O–S_O(0) instead, HSE06 gives 1e-16 cm².", "direct_multiphonon_cross_section_at_300_K_cm²": {"HSE06": 1.1e-14, "DD-r²SCAN": 1.6e-14, "HISS": 3e-14, "r²SCAN": 3.2e-15}, "its_range_among_the_hybrids_in_decades": 0.4, "in_HSE06": {"coupling_eV_per_u½Å": 0.02, "coupling_taken_at": "C_O–S_O(-1)", "Sommerfeld_factor_at_300_K": 1.0, "coefficient_at_300_K_cm³_per_s": 1.8e-07, "cross_section_cm²": {"150 K": 1.2e-14, "450 K": 1e-14}, "its_activation_energy_near_300_K_eV": 0.0}}, "hole_capture": {"reaction": "C_O–S_O(-1) + h⁺ → C_O–S_O(0)", "centre": "attractive", "energy_released_eV": {"HSE06": 5.67, "DD-r²SCAN": 7.14, "HISS": 6.31, "r²SCAN": 4.59}, "barrier_on_the_curves_eV": {"HSE06": "not found, as the level stops moving", "DD-r²SCAN": "not found, as the level stops moving", "HISS": "not found, as the level stops moving", "r²SCAN": "not found, as the level stops moving"}, "Marcus's_barrier_eV": {"HSE06": 0.95, "DD-r²SCAN": 1.79, "HISS": 1.2, "r²SCAN": 0.45}, "emitted_light_eV": {"HSE06": 3.19, "DD-r²SCAN": 4.71, "HISS": 3.84, "r²SCAN": 2.27}, "its_width_at_0_K_eV": {"HSE06": 0.51, "DD-r²SCAN": 0.5, "HISS": 0.5, "r²SCAN": 0.51}, "absorbed_light_that_frees_the_carrier_eV": {"DD-r²SCAN": 10.16}, "no_cross_section": "The curves give none."}, "agreement_between_methods": {"the_level_lies": {"in the gap's upper half": "HSE06, DD-r²SCAN, HISS and r²SCAN"}, "the_electron's_capture_is": {"not inverted": "HSE06, HISS and r²SCAN", "inverted": "DD-r²SCAN"}, "the_hole's_capture_is": {"inverted": "HSE06, DD-r²SCAN, HISS and r²SCAN"}, "range_of_λ_among_the_hybrids_as_percent_of_its_mean": 7}, "atoms_in_HSE06": {"orbital_that_takes_the_carrier": "By Löwdin's projections at x = 0.5 and one k-point, which can make like atoms differ, it has 59% on C1 (mostly p), 19% on S1 (mostly p) and 6% on Si4 (mostly p), and 0% on the half of the atoms that is furthest from the defect.", "bonds_and_near_distances_that_change_most_Å_from_0_to_-1": ["C1–S1 1.772 → 2.955", "Si4–S1 2.227 → 2.070", "Si3–S1 2.155 → 2.096", "Si2–C1 1.785 → 1.744", "Si1–C1 1.787 → 1.749", "O2–Si2 1.617 → 1.649"], "columns": "atom | place at x = 0, in Å from the defect's middle | move to x = 1, in Å | moments at x = 0 and 1, in μB | Bader charges likewise", "nearest_atoms": ["C1 | 0.19 -0.10 -0.22 | 0.94 0.59 -0.03 | 0.00 0.63 | -1.89 -2.15", "S1 | -1.30 -0.20 0.73 | -0.27 -0.17 -0.15 | 0.00 0.05 | -0.95 -1.44", "Si1 | -0.08 0.93 -1.66 | 0.28 0.06 0.01 | 0.00 0.09 | 3.24 3.21", "Si2 | 1.42 -1.30 0.24 | 0.29 0.21 -0.05 | 0.00 0.10 | 3.24 3.21", "Si3 | -0.57 -1.54 2.24 | 0.00 0.08 -0.19 | 0.00 0.01 | 3.24 3.23", "Si4 | -3.25 -1.02 0.02 | -0.18 -0.12 0.07 | 0.00 0.02 | 3.19 3.23", "O1 | 2.89 -0.84 0.79 | 0.38 -0.20 -0.07 | 0.00 0.01 | -1.68 -1.68", "O2 | 1.72 -2.32 -0.98 | -0.01 0.06 0.01 | 0.00 0.00 | -1.68 -1.69", "O3 | 5.41 -1.62 1.14 | 0.28 -0.01 0.24 | 0.00 0.00 | -1.68 -1.68"]}, "curves_in_HSE06": {"columns": "x | Q in u½Å | the cell's energy in eV above its own minimum, of C_O–S_O(0) | of C_O–S_O(-1). Brackets mark a point that the curve leaves out, as one charge's electrons are changing their state there or before it, and a dash one that wasn't obtained.", "points": ["-0.40 | -3.37 | 2.607 | –", "-0.30 | -2.58 | 1.422 | –", "-0.21 | -1.80 | 0.629 | –", "-0.13 | -1.12 | 0.218 | (2.941)", "0.00 | 0.00 | 0.000 | 2.288", "0.10 | 0.85 | 0.090 | 1.809", "0.20 | 1.71 | 0.301 | 1.430", "0.30 | 2.56 | 0.567 | 1.117", "0.40 | 3.41 | 0.842 | 0.846", "0.50 | 4.27 | 1.103 | 0.610", "0.60 | 5.12 | 1.342 | 0.406", "0.70 | 5.97 | 1.559 | 0.238", "0.80 | 6.83 | 1.759 | 0.111", "0.90 | 7.68 | 1.951 | 0.029", "1.00 | 8.53 | 2.146 | 0.000", "1.22 | 10.44 | 2.656 | 0.170", "1.41 | 12.04 | 3.277 | 0.633", "1.59 | 13.60 | 4.146 | 1.422", "1.78 | 15.18 | (5.363) | 2.616"]}, "host_crystal": {"primitive_cell_Å": ["4.9192 0.0000 0.0000", "-2.4596 4.2602 0.0000", "0.0000 0.0000 5.4160"], "supercell_matrix": [[-2, 1, 0], [-2, -3, 0], [2, 1, 2]], "nearest_image_Å": 13, "means_over_directions_in_r²SCAN": {"optical_permittivity": 2.4, "static_permittivity": 4.5, "mean_longitudinal_optical_phonon_meV": 124}, "masses_of_one_band_and_valley_in_HSE06": {"electron": {"density_of_states": 0.49, "harmonic_mean": 0.49}, "hole": {"density_of_states": 4.2, "harmonic_mean": 3.0}}}, "notes_on_the_results": {"notes_with_values_in_HSE06_unless_they_name_another_method": ["In C_O–S_O(0), C has left its site.", "At the other charge's structure C_O–S_O(0) has a lower electronic state than the one whose values are given: by 0.70 eV in HSE06 (net spin 2 μB), 1.09 eV in DD-r²SCAN (net spin 2 μB), 0.89 eV in HISS (net spin 2 μB) and 0.79 eV in r²SCAN (net spin 2 μB).", "This C_O–S_O(-1) lies 0.79 eV above the lowest that was found at that charge, which is no longer the defect as it's named. The level between the two charges' lowest states is at 4.87 eV from the valence band's edge.", "In HSE06, DD-r²SCAN, HISS and r²SCAN the level stops moving along the line before it reaches the valence band. An excited state, which an extended curve may follow, or other motions could still take it there, so this doesn't show that holes are captured slowly.", "In HSE06, DD-r²SCAN, HISS and r²SCAN an atom moves by over 0.6 Å, so one straight vibration describes the change only roughly.", "A level that involves a strongly relaxed state can depend on the cell. "]}, "run_times": ["HSE06 relaxation and search for lower electronic states in our DFT code, 4 runs (144 atoms): 17 to 56 s each on one H100.", "HSE06 in our DFT code: both charges' relaxations, the points of both curves, and the searches for lower electronic states (144 atoms): 160 s on one H100.", "HSE06 relaxation of the perfect supercell, and band edges in the primitive cell, in our DFT code (144 atoms): 15 s on one H200.", "HSE06 electron–phonon couplings with the band edges in our DFT code (144 atoms): 114 s on one H100.", "DD-r²SCAN in our DFT code: both charges' relaxations, the points of both curves, and the searches for lower electronic states (144 atoms): 351 s on one H100.", "DD-r²SCAN relaxation of the perfect supercell, and band edges in the primitive cell, in our DFT code (144 atoms): 14 s on one H200.", "HISS in our DFT code: both charges' relaxations, the points of both curves, and the searches for lower electronic states (144 atoms): 239 s on one H100.", "HISS relaxation of the perfect supercell, and band edges in the primitive cell, in our DFT code (144 atoms): 24 s on one H200.", "r²SCAN in our DFT code: both charges' relaxations, the points of both curves, and the searches for lower electronic states (144 atoms): 613 s on 32 vCPUs (Intel Xeon 6975P-C).", "r²SCAN relaxation of the perfect supercell, and band edges in the primitive cell, in our DFT code (144 atoms): 10 s on 32 vCPUs (AMD EPYC)."]}